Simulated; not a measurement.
{"formula": "Sc4Rh2In5", "space_group": "P2/m", "property": "plasma frequency and Fermi velocity", "method": {"name": "r²SCAN", "program": "The DFT code and BoltzTraP2 26.3.1", "known_error": "In our tests on 28 metals, its plasma frequencies missed the measured ones by 13% in the median and were mostly too high, most of all in the magnets Fe and FeSn, at 1.7 and 2.6 times the measured."}, "notes": ["BoltzTraP2 interpolated the bands from 1796 irreducible k-points. The sums over the Fermi surface are at 300 K, without spin–orbit coupling. The plasma frequency is Drude's, unscreened. All electrons are taken to have one mean free path λ, which isn't calculated. Correlations that make electrons heavier are left out."], "structure": {"cell": {"a": 7.555, "b": 3.307, "c": 9.329, "beta": 95.25}, "sites": [["Sc", "2m", 0.2939, 0, 0.5614], ["Sc", "2m", 0.3171, 0, 0.1515], ["Rh", "2n", 0.4186, 0.5, 0.3577], ["In", "1b", 0, 0.5, 0], ["In", "2n", 0.0395, 0.5, 0.3322], ["In", "2n", 0.3369, 0.5, 0.8557]], "relaxed_in": "r²SCAN", "starting_structure": "a calculated one, made by putting other elements into a structure from the Materials Project or the Crystallography Open Database and relaxing it with the learned potential PET-OMat"}, "values": {"plasma_frequency_eV": 3.68, "rms_fermi_velocity_1e5_m_per_s": 4.59, "resistivity_times_mean_free_path_1e-16_ohm_m2": 18.4, "lowest_plasma_frequency_eV": 2.7, "highest_plasma_frequency_eV": 4.7, "resistivity_times_mean_free_path_along_best_axis_1e-16_ohm_m2": 12.7, "resistivity_times_mean_free_path_along_worst_axis_1e-16_ohm_m2": 29.5}, "ground_state": {"method": "r²SCAN", "program": "dft", "energy_above_hull_meV_per_atom": 24, "magnetic_order": "none"}, "notes_on_the_results": {"notes": ["The plasma frequency is 4.70 eV along b, 3.34 at 20° from [101] and 2.70 at 8° from [10−1], with a root mean square of 3.68. On their own k-mesh, these sums have 0.52 states per eV and atom at the Fermi level.", "The resistivity times λ is 12.7 × 10⁻¹⁶ Ω m² along b, 20.0 at 21° from [101] and 29.5 at 9° from [10−1], with a harmonic mean of 18.4."]}, "run_times": {"this_property": ["r²SCAN single point with band energies, 8 runs (11 atoms, 192 k-points): from 14 s (bands at 88 k-points) to 34 s (bands at 898 k-points) on 16 vCPUs (AMD EPYC), summing to 3.1 min.", "BoltzTraP2, band interpolation and Boltzmann transport, 4 runs (11 atoms, 8 bands): from 3 s (88 irreducible k-points) to 19 s (1,796 irreducible k-points) on 4 vCPUs (AMD EPYC), summing to 31 s.", "Together these used 52 vCPU-minutes."]}}